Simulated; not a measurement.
{"formula": "Ba3(PO4)2", "space_group": "R-3m", "property": "point defect", "of": {"defect": "S on O's site", "site": ["O", "6c", 0, 0, 0.3345]}, "method": {"name": "DD-RSH-CAM supercell at one k-point, with the atoms held where r²SCAN left them after a search in PBEsol, and corrected for its size", "program": "VASP 6.6.1, with our DFT code for the band gap and the permittivities, and pydefect 0.10.1 for the correction", "known_error": "This sort of defect wasn't checked systematically, but donors' levels deeper than 0.1 eV were 0.4 eV from measured ones on average, and anion vacancies' 0.2 eV."}, "notes": ["An electron that might trap itself beside it wasn't sought. Only the nearest neighbours are listed, so longer bonds may be left out.", "In our tests on nine oxides of Zn, Cd or main-group metals, DD-RSH-CAM's gap was always wider than the measured one, by 0.7 eV on average. So this gap may be too wide, and levels may lie nearer one edge or both than is given.", "The remaining notes are on the crystal's structure and ground state.", "The gap in r²SCAN is typically 20 to 30% too narrow, by our tests."], "caution": "Some of these results are doubtful; see the notes after them.", "values": {"host_band_gap_eV": 9.05, "stable_charges": [2, 0, -2], "transition_levels": [{"charges": "+2/0", "above_valence_band_eV": 2.87, "below_conduction_band_eV": 6.19}, {"charges": "0/-2", "above_valence_band_eV": 7.7, "below_conduction_band_eV": 1.35}]}, "structure": {"cell": {"a": 5.613, "c": 21.063}, "sites": [["Ba", "3a", 0, 0, 0], ["Ba", "6c", 0, 0, 0.2088], ["P", "6c", 0, 0, 0.4075], ["O", "6c", 0, 0, 0.3345], ["O", "18h", 0.1501, 0.8499, 0.5674]], "relaxed_in": "r²SCAN", "starting_structure": "a measured one from the Crystallography Open Database"}, "ground_state": {"method": "r²SCAN", "program": "our DFT code", "energy_above_hull_meV_per_atom": 0, "magnetic_order": "none"}, "notes_on_the_results": {"notes": ["Charges from +2 to −2 were calculated, in a supercell of 52 atoms whose images lie 9.6 Å apart. There, at one mean-value k-point, away from Γ, VASP relaxed 18 defect structures with PBEsol, and then, with r²SCAN, the best at each charge that the defect held. A relaxation stops, often at its first step in the second functional, once it is predicted to gain under 4 meV more in the first or 8 meV in the second, and that gain is counted. One that runs out of steps may have up to 50 meV left. The size correction (after Kumagai and Oba) uses a static permittivity of 9.8 to 15.7 by axis. Of two sites it is on the one that is lowest at a charge of 0, by 0.49 eV in PBEsol. Its other charges were started only there, and on another site its levels may differ.", "VASP then ran DD-RSH-CAM on five of the defect's structures and on the perfect cell, with the atoms held. Those are the states that were stable in r²SCAN or might become so, and the hybrid hasn't tested any other charge. The valence-band top is the perfect cell's highest level, moved by r²SCAN's step from its k-point to the true top, and the gap of 9.1 eV is DD-RSH-CAM's by our DFT code. DD-RSH-CAM's share of exact exchange falls from 100% at short range to 32% at long range, which is the inverse of the crystal's electronic permittivity, and is half way between at 0.3 Å.", "As the Fermi level rises through the gap, the defect's charge goes from +2 to 0, then −2. (+2/0) lies 2.87 eV above the valence-band top and 6.19 eV below the conduction-band bottom. It takes more than one electron at once (negative U), and there the charge +1 lies 0.43 eV higher. (0/−2) lies 7.70 eV above the valence-band top and 1.35 eV below the conduction-band bottom. It takes more than one electron at once (negative U), and there the charge −1 lies 0.66 eV higher.", "Counting from the valence-band top, the study from r²SCAN's energies, in HSE06's gap of 7.0 eV, has (+2/0) at 1.40 eV; (0/−2) at 6.13 eV. That puts (+2/0) 5.60 eV and (0/−2) 0.87 eV below HSE06's conduction-band bottom.", "At a charge of 0, it has 1 P at 1.99 Å and 1 Ba at 2.83 Å, where O had 1 P at 1.54 Å and 1 Ba at 2.65 Å. At a charge of −2, it has 4 Ba at 2.75 to 3.07 Å, 3 O at 3.00 Å and 1 P at 3.14 Å, where O had 1 P at 1.54 Å, 3 O at 2.53 Å and 4 Ba at 2.65 to 3.24 Å, and one P atom has moved 1.5 Å away from the defect's site. At a charge of +2, it has 1 O at 1.72 Å, where O had 1 P at 1.54 Å (of which 1 P is now 2.10 Å away), and lies 0.7 Å off the site, and one O atom has moved 0.9 Å towards the defect's site.", "At a charge of +2, DD-RSH-CAM leaves a force of 1.1 eV/Å, net of any in the perfect cell, on an atom, so that state might gain up to some tenths of an eV by relaxing."]}, "run_times": {"this_property": ["Our DFT code, r²SCAN DFPT permittivity and Born charges with their ground state (13 atoms, 4×4×4 k-mesh, further k-points of its own for the field's response): 9 s on 16 vCPUs (AMD EPYC).", "Our DFT code, RPA@r²SCAN dielectric matrix at one q-point with its ground state (13 atoms, 4 k-points, 799 empty bands, 150 eV screening cutoff): 12 s on 16 vCPUs (AMD EPYC).", "Our DFT code, DD-RSH-CAM single point (13 atoms, 36 k-points): 22 s on 16 vCPUs (AMD EPYC).", "Our DFT code, DD-RSH-CAM's screened stand-in single point with band energies (13 atoms, 36 k-points, bands at 4 k-points): 52 s on 16 vCPUs (AMD EPYC).", "Our DFT code, r²SCAN single point (13 atoms, 4×4×4 k-mesh): 9 s on 4 vCPUs (AMD EPYC).", "Our DFT code, HSE06 single point with band energies (13 atoms, 36 k-points, bands at 4 k-points): 43 s on 16 vCPUs (AMD EPYC).", "Our DFT code, r²SCAN single point with band energies (13 atoms, 108 k-points, bands at 4 k-points): 7 s on 4 vCPUs (AMD EPYC).", "Our DFT code, r²SCAN DFPT Γ-point phonons, permittivity and Born charges with their ground state (13 atoms, 4×4×4 k-mesh, further k-points of its own for the field's response): 19 s on 16 vCPUs (AMD EPYC).", "pydefect, finite-size charge corrections, 21 runs: 2 to 3 s each on 4 vCPUs (AMD EPYC), summing to 51 s.", "Its runs, timed or not, include those on the perfect crystal, and the semilocal search for the defect's structures."]}}